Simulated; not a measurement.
{"property": "hyperfine couplings of a paramagnetic defect, as ESR and ENDOR would see them", "host": "β-Ga₂O₃", "formula": "Ga2O3", "defect": "Li on a site of Ga next to Zn on a site of Ga", "symbol": "Li_Ga–Zn_Ga", "charge": 0, "spin_S": "1/2", "lies_on": "site 1 of Ga's 2 kinds (4 O at a mean 1.84 Å in the crystal) and site 1 of Ga's 2 kinds (4 O at a mean 1.84 Å in the crystal)", "method": "Every coupling is calculated by DFT, and not measured, in the plane-wave PAW program VASP 6.6.1 (a patched build), with the tensors as in Szász, Hornos, Marsman and Gali (Phys. Rev. B 88, 075202). Each is under its method's name: the screened hybrid HSE06; DD-PBE0, an unscreened hybrid with a share of 1/ε∞ = 0.265 of exact exchange (with ε∞ from r²SCAN in our DFT code); the meta-GGA r²SCAN; or the GGA PBEsol. With less exact exchange a trapped carrier tends to spread further. The cell has 170 sites, on r²SCAN's lattice from our DFT code, with the Γ point alone, a cutoff of 435 eV and the PAW files Ga_d_GW, Li_sv_GW, O and Zn_GW. The starting structure and the spin came from an earlier search over sites, shapes and spins, in r²SCAN and HSE06 in our DFT code. HSE06 relaxed it at that spin, aiming at forces under 0.05 eV/Å. Each method was then made self-consistent at that one structure and spin, from HSE06's orbitals. The contact term includes VASP's perturbative term for the core's polarisation at O, which VASP finds with a GGA's potential in every method. It leaves out the frozen core's polarisation at Ga and Zn. The calculation is scalar-relativistic, with no spin–orbit coupling, and so has no g shift and no orbital term. It has no vibrations either. Nuclear spins, moments and abundances are from EasySpin's table, after Stone (IAEA INDC(NDS)-0658 and 0650). For Zn the quadrupole moment is from Stone's later table (INDC(NDS)-0833).", "lab_check": "For nuclei other than transition-metal guests' own, the method passed its check against 73 measured couplings of 45 centres: HSE06's median error in a coupling's size was 7%, with 65 within 30%. DD-PBE0's was 7%, r²SCAN's 10% and PBEsol's 19%. HSE06's median error in 16 measured quadrupole couplings' sizes was 8%, and 58 of 71 centres had the point group of their source's model. Signs weren't checked, and many of the measured values were read from abstracts or from others' tables. Another 8 measured centres have no finished calculation.", "known_error": "In tests in HSE06 on a few centres, the largest coupling of the atom with the most spin changed by up to 7% in a cell twice as large (5 centres, in SiC, AlN, Si₃N₄ and HfO₂), by up to 3% with a higher cutoff and finer grids (9 centres), and by under 1% when relaxed further (10). In the first two of those tests, weaker couplings changed by up to 11% and 6%. All of those were at the Γ point. For five more centres in smaller cells of InGaZnO₄, In₂O₃ and ZnO, three of them at a mean-value point, the higher cutoff and finer grids changed none by over 4%. In narrower gaps the spin reaches further, and the errors are larger: for Se⁺ in Si, in PBEsol, 512 sites on a mesh changed the nearest Si's coupling by about 20%, and a weaker one by over a factor of two. Each PAW file was tested on a few small radicals or free ions, against all-electron X2C in PySCF in the same functional, with the coupling's operator by our own code. Each isotope below has VASP's error in a for the worst test with s-like spin, and for the worst with pure p or d spin, whose a comes from polarisation alone, where there was such a test. Those errors are percentages of the all-electron HSE06 value, and a positive one lies on the side away from zero. With p or d spin, much of r²SCAN's and PBEsol's difference from HSE06 in a is this error in the core's treatment, so b and the atoms' spins compare the functionals more fairly. The field gradients weren't tested in that way. Quadrupole couplings of B, Zn, Ga, Ge and In may be somewhat off. Searching 61 defects again, with three times the random moves, found a lower state at 7 of their 183 stable charges (4%).", "definitions": "Couplings are for H = S·A·I, with the state's whole spin S, and include the sign of the isotope's magnetic moment. The isotropic part a is the contact term. The axial part b is half of the dipolar principal value of largest size, so an axial tensor has a + 2b along its axis and a − b across it. At g = 2, 28.0 MHz splits a line by 1 mT. Vzz is the electric field gradient's principal value of largest size, and η is |Vxx − Vyy|/|Vzz|. In the methods other than HSE06, b and Vzz are from the principal values whose axes lie nearest to HSE06's. An atom's spin is the net spin, in electrons, of all the space that is nearer to it than to any other atom, so a vacancy's is shared among its neighbours. The parts by angular momentum are those within its PAW sphere, which misses much of a diffuse orbital and can take in some of a neighbour's. Places are in Å from the defect's middle. They and the axes are in the Cartesian frame of the primitive cell below. A small v is a vacancy.", "notes": ["The quadrupole coupling of Li may be somewhat too large. "], "structure_in_HSE06": {"in_words": "One Li lies on a 4-fold site of Ga, with 4 O at 1.85 to 2.11 Å. One Zn lies on a 4-fold site of Ga, with 4 O at 1.87 to 2.13 Å. Those two atoms are 3.63 Å apart. Of the host's other atoms, these have drawn together: O–O from 2.81 to 1.46 Å.", "atoms_as_element_x_y_z_spin": ["Li -0.82 -0.02 -1.62 0.00", "Zn 0.82 0.02 1.62 0.00", "O -1.09 -0.04 -3.45 0.01", "O -2.15 -0.06 -0.32 0.00", "O 1.13 -0.05 3.46 0.00", "O 2.19 -0.06 0.29 0.00", "O 0.29 1.49 -1.17 0.65", "O -0.25 1.54 1.05 0.32", "O 0.20 -1.64 -0.73 0.00", "O -0.12 -1.66 0.70 0.00"]}, "spin_on_all_atoms_by_element": {"HSE06": {"Ga": -0.02, "Li": 0.0, "O": 1.02, "Zn": 0.0}, "DD-PBE0": {"Ga": -0.02, "Li": 0.0, "O": 1.02, "Zn": 0.0}, "r²SCAN": {"Ga": -0.02, "Li": 0.0, "O": 1.02, "Zn": 0.0}, "PBEsol": {"Ga": -0.01, "Li": 0.0, "O": 1.01, "Zn": 0.01}}, "isotopes": {"⁶⁷Zn": {"I": "5/2", "γ/2π_MHz/T": 2.669, "Q_barn": 0.122, "natural_abundance_percent": 4.1, "tests_on_radicals": {"with s-like spin": {"all_electron_a_in_HSE06_MHz": 577, "VASP's_error_percent": {"HSE06": -2, "r²SCAN": -1, "PBEsol": 0}}, "VASP's_error_in_b_in_HSE06_percent": 3}}, "⁷Li": {"I": "3/2", "γ/2π_MHz/T": 16.548, "Q_barn": -0.04, "natural_abundance_percent": 92.41, "tests_on_radicals": {"with s-like spin": {"all_electron_a_in_HSE06_MHz": 385, "VASP's_error_percent": {"HSE06": -5, "r²SCAN": -7, "PBEsol": -4}}}}, "¹⁷O": {"I": "5/2", "γ/2π_MHz/T": -5.774, "Q_barn": -0.0256, "natural_abundance_percent": 0.038, "tests_on_radicals": {"with s-like spin": {"all_electron_a_in_HSE06_MHz": -275, "VASP's_error_percent": {"HSE06": 3, "r²SCAN": 15, "PBEsol": 6}}, "with pure p spin": {"all_electron_a_in_HSE06_MHz": -58.8, "VASP's_error_percent": {"HSE06": 5, "r²SCAN": 69, "PBEsol": 19}}, "VASP's_error_in_b_in_HSE06_percent": 2}}, "⁶⁹Ga": {"I": "3/2", "γ/2π_MHz/T": 10.248, "Q_barn": 0.171, "natural_abundance_percent": 60.108, "tests_on_radicals": {"with s-like spin": {"all_electron_a_in_HSE06_MHz": 1783, "VASP's_error_percent": {"HSE06": -1, "r²SCAN": -3, "PBEsol": 0}}, "with pure p spin": {"all_electron_a_in_HSE06_MHz": -310, "VASP's_error_percent": {"HSE06": 22, "r²SCAN": 31, "PBEsol": 5}}, "VASP's_error_in_b_in_HSE06_percent": -2}}}, "about_the_shells": "No symmetry was imposed on the runs. The approximate point group has those of the crystal's operations that keep the nearby atoms within 0.07 Å (0.2 Å in a flexible network, if its bonds match), and the main spins and their couplings within 15%, in HSE06 or on a mesh if one was run. Spins and tensors are averaged over it, since the supercell and its k-point often have less symmetry than the defect. Where they split like nuclei by more than that, the group found is too low. A shell is the nuclei of one element that lie about as far from the defect's middle and whose principal values match within about 5% of the largest, by symmetry or by chance. Its values are their mean, and its place, neighbours and axis are those of one of them. Only the defect's own atoms, those with the most spin and the most strongly coupled are given, and none that lies nearly as close to the defect's image in the next cell. The values are for one frozen structure, whose spin can be gathered on fewer atoms than ESR finds. A real centre that hops or tunnels between like distortions shows their average, and one on another of the host's sites may differ.", "approximate_point_group": "C1", "shells": [{"nucleus": "⁶⁷Zn", "count": 1, "role": "the defect's own", "place_Å": "0.82 0.02 1.62", "from_the_nearest_atom_with_the_most_spin_Å": 3.2, "neighbours": "4 O at 1.87 to 2.13 Å", "spin_on_each_atom": {"HSE06": 0.0, "DD-PBE0": 0.0, "r²SCAN": 0.003, "PBEsol": 0.006}, "spin_in_its_sphere_in_HSE06": {"s": -0.002, "p": -0.002, "d": 0.004}, "isotropic_a_MHz": {"HSE06": -8.31, "DD-PBE0": -8.17, "r²SCAN": -9.96, "PBEsol": -8.88}, "axial_b_MHz": {"HSE06": -0.49, "DD-PBE0": -0.46, "r²SCAN": -0.87, "PBEsol": -1.14}, "principal_values_in_HSE06_MHz": [-9.29, -7.9, -7.76], "axis_of_b_in_HSE06": "0.72 0.67 0.15", "quadrupole_coupling_eQVzz/h_MHz": {"HSE06": 29.3, "DD-PBE0": 29.5, "r²SCAN": 28.4, "PBEsol": 27.9}, "η_in_HSE06": 0.71}, {"nucleus": "⁷Li", "count": 1, "role": "the defect's own", "place_Å": "-0.82 -0.02 -1.62", "from_the_nearest_atom_with_the_most_spin_Å": 1.93, "neighbours": "4 O at 1.85 to 2.11 Å", "spin_on_each_atom": {"HSE06": -0.003, "DD-PBE0": -0.003, "r²SCAN": -0.003, "PBEsol": -0.002}, "spin_in_its_sphere_in_HSE06": {"p": -0.001}, "isotropic_a_MHz": {"HSE06": -2.89, "DD-PBE0": -2.93, "PBEsol": -2.42}, "axial_b_MHz": {"HSE06": 2.41, "DD-PBE0": 2.44, "r²SCAN": 2.19, "PBEsol": 1.97}, "principal_values_in_HSE06_MHz": [-5.79, -4.82, 1.93], "axis_of_b_in_HSE06": "0.57 0.78 0.27", "quadrupole_coupling_eQVzz/h_MHz": {"HSE06": 0.28, "DD-PBE0": 0.28, "r²SCAN": 0.27, "PBEsol": 0.25}, "η_in_HSE06": 0.81}, {"nucleus": "¹⁷O", "count": 1, "role": "the one with the most spin in HSE06", "place_Å": "0.29 1.49 -1.17", "neighbours": "2 Ga at 1.87 to 1.98 Å and 1 Li at 1.93 Å", "spin_on_each_atom": {"HSE06": 0.654, "DD-PBE0": 0.663, "r²SCAN": 0.598, "PBEsol": 0.532}, "spin_in_its_sphere_in_HSE06": {"s": 0.014, "p": 0.544}, "isotropic_a_MHz": {"HSE06": -79.2, "DD-PBE0": -80.1, "r²SCAN": -106, "PBEsol": -49.2}, "core's_part_of_a_in_HSE06_MHz": 88.5, "axial_b_MHz": {"HSE06": -103, "DD-PBE0": -105, "r²SCAN": -95.1, "PBEsol": -82.5}, "principal_values_in_HSE06_MHz": [-286, 25.1, 23.2], "axis_of_b_in_HSE06": "-0.22 0.07 0.97", "quadrupole_coupling_eQVzz/h_MHz": {"HSE06": -8.72, "DD-PBE0": -8.94, "r²SCAN": -7.44, "PBEsol": -5.75}, "η_in_HSE06": 0.76}, {"nucleus": "¹⁷O", "count": 1, "place_Å": "-0.25 1.54 1.05", "from_the_nearest_atom_with_the_most_spin_Å": 2.28, "neighbours": "2 Ga at 1.85 to 1.96 Å and 1 Zn at 1.94 Å", "spin_on_each_atom": {"HSE06": 0.319, "DD-PBE0": 0.313, "r²SCAN": 0.336, "PBEsol": 0.344}, "spin_in_its_sphere_in_HSE06": {"s": 0.012, "p": 0.276}, "isotropic_a_MHz": {"HSE06": -80.8, "DD-PBE0": -81.8, "r²SCAN": -90.1, "PBEsol": -58.0}, "core's_part_of_a_in_HSE06_MHz": 45.6, "axial_b_MHz": {"HSE06": -53.4, "DD-PBE0": -52.7, "r²SCAN": -55.6, "PBEsol": -54.7}, "principal_values_in_HSE06_MHz": [-188, -27.4, -27.3], "axis_of_b_in_HSE06": "-0.26 -0.01 0.97", "quadrupole_coupling_eQVzz/h_MHz": {"HSE06": 2.01, "DD-PBE0": 1.97, "r²SCAN": 2.07, "PBEsol": 1.98}, "η_in_HSE06": 0.45}, {"nucleus": "⁶⁹Ga", "count": 1, "place_Å": "-0.70 2.99 -1.65", "from_the_nearest_atom_with_the_most_spin_Å": 1.87, "neighbours": "4 O at 1.82 to 1.87 Å", "spin_on_each_atom": {"HSE06": -0.006, "DD-PBE0": -0.006, "r²SCAN": -0.005, "PBEsol": -0.003}, "spin_in_its_sphere_in_HSE06": {"s": -0.004, "p": -0.008, "d": 0.004}, "isotropic_a_MHz": {"HSE06": -75.4, "DD-PBE0": -75.5, "r²SCAN": -77.2, "PBEsol": -65.9}, "axial_b_MHz": {"HSE06": 1.33, "DD-PBE0": 1.35, "r²SCAN": 1.44, "PBEsol": 1.44}, "principal_values_in_HSE06_MHz": [-77.2, -76.3, -72.8], "axis_of_b_in_HSE06": "-0.38 0.14 0.91", "quadrupole_coupling_eQVzz/h_MHz": {"HSE06": -18.1, "DD-PBE0": -18.2, "r²SCAN": -16.8, "PBEsol": -16.0}, "η_in_HSE06": 0.39}, {"nucleus": "⁶⁹Ga", "count": 1, "place_Å": "2.26 1.46 -1.02", "from_the_nearest_atom_with_the_most_spin_Å": 1.98, "neighbours": "6 O at 1.94 to 2.09 Å", "spin_on_each_atom": {"HSE06": -0.005, "DD-PBE0": -0.005, "r²SCAN": -0.005, "PBEsol": -0.003}, "spin_in_its_sphere_in_HSE06": {"s": -0.003, "p": -0.005, "d": 0.001}, "isotropic_a_MHz": {"HSE06": -54.6, "DD-PBE0": -54.5, "r²SCAN": -55.5, "PBEsol": -49.0}, "axial_b_MHz": {"HSE06": 0.45, "DD-PBE0": 0.47, "r²SCAN": 0.42, "PBEsol": 0.44}, "principal_values_in_HSE06_MHz": [-55.3, -54.8, -53.7], "axis_of_b_in_HSE06": "0.41 0.18 0.89", "quadrupole_coupling_eQVzz/h_MHz": {"HSE06": 11.5, "DD-PBE0": 11.5, "r²SCAN": 11.6, "PBEsol": 12.0}, "η_in_HSE06": 0.87}, {"nucleus": "⁶⁹Ga", "count": 1, "place_Å": "0.71 3.02 1.61", "from_the_nearest_atom_with_the_most_spin_Å": 3.2, "neighbours": "4 O at 1.83 to 1.86 Å", "spin_on_each_atom": {"HSE06": -0.003, "DD-PBE0": -0.003, "r²SCAN": -0.003, "PBEsol": -0.001}, "spin_in_its_sphere_in_HSE06": {"s": -0.002, "p": -0.003, "d": 0.002}, "isotropic_a_MHz": {"HSE06": -41.1, "DD-PBE0": -40.7, "r²SCAN": -47.5, "PBEsol": -40.3}, "axial_b_MHz": {"HSE06": 0.68, "DD-PBE0": 0.67, "r²SCAN": 0.86, "PBEsol": 0.89}, "principal_values_in_HSE06_MHz": [-42.4, -41.2, -39.8], "quadrupole_coupling_eQVzz/h_MHz": {"HSE06": -15.3, "DD-PBE0": -15.4, "r²SCAN": -14.8, "PBEsol": -14.6}, "η_in_HSE06": 0.85}, {"nucleus": "⁶⁹Ga", "count": 1, "place_Å": "-2.21 1.44 0.96", "from_the_nearest_atom_with_the_most_spin_Å": 3.28, "neighbours": "6 O at 1.96 to 2.09 Å", "spin_on_each_atom": {"HSE06": -0.002, "DD-PBE0": -0.002, "r²SCAN": -0.002, "PBEsol": -0.001}, "spin_in_its_sphere_in_HSE06": {"s": -0.002, "p": -0.002, "d": 0.001}, "isotropic_a_MHz": {"HSE06": -30.2, "DD-PBE0": -29.8, "r²SCAN": -33.8, "PBEsol": -29.4}, "axial_b_MHz": {"HSE06": -0.29, "DD-PBE0": -0.28, "r²SCAN": -0.3, "PBEsol": -0.44}, "principal_values_in_HSE06_MHz": [-30.7, -30.0, -29.7], "axis_of_b_in_HSE06": "0.23 0.97 0.05", "quadrupole_coupling_eQVzz/h_MHz": {"HSE06": -13.5, "DD-PBE0": -13.5, "r²SCAN": -13.0, "PBEsol": -12.8}, "η_in_HSE06": 0.92}], "agreement_between_methods": {"about": "Each is against HSE06. The overlap is 1 − Σ|s − s′|/Σ(|s| + |s′|) over all atoms, and is 1 where their spins are the same. The counts and the mean are over the shells above that have a principal value of 5 MHz or more in HSE06, and the mean is of the changes' sizes, in the principal value whose axis lies nearest to that of HSE06's largest. DD-PBE0 has nearly HSE06's share of exact exchange in this host, so their agreement is little test.", "DD-PBE0": {"overlap_of_the_atoms'_spins": 0.99, "shells_with_the_same_sign_of_a": "8 of 8", "same_strongest_shell": true, "mean_change_in_the_largest_principal_value_percent": 1}, "r²SCAN": {"overlap_of_the_atoms'_spins": 0.95, "shells_with_the_same_sign_of_a": "7 of 7", "same_strongest_shell": true, "mean_change_in_the_largest_principal_value_percent": 10}, "PBEsol": {"overlap_of_the_atoms'_spins": 0.88, "shells_with_the_same_sign_of_a": "8 of 8", "same_strongest_shell": true, "mean_change_in_the_largest_principal_value_percent": 12}}, "host_crystal": {"space_group": "C2/m", "primitive_cell_Å": ["0.0000 3.0398 0.0000", "-1.3888 0.0000 5.6410", "6.1283 -1.5199 0.0022"], "supercell_matrix": [[-2, -2, -1], [-4, 1, 0], [1, -1, -2]], "nearest_image_Å": 12.6}, "run_times": ["a rough start in PBEsol or PBEsol+U, an HSE06 relaxation, and the couplings in HSE06 and then in the three other methods, in VASP (170 atoms): 8,362 s on 32 vCPUs (Intel Xeon)."]}